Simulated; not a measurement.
{"formula": "HfTi2Fe9", "space_group": "R-3m", "property": "Bader charges", "method": {"name": "r²SCAN, with Bader's analysis of the density", "program": "our DFT code", "known_error": "In our tests on over 100 crystals, our DFT code's and VASP's mean charges of an element differed by 0.01 e in the median, and by about 0.3 e at most, in perchlorates, where our DFT code's match a calculation with all the electrons."}, "notes": ["Sites are numbered by element in the order of the structure's list, and are given only where an element's atoms differ by 0.05 e or more.", "A Bader charge is not an oxidation state: in a salt it's usually smaller, and in an alloy it also counts how the atoms share the space.", "Our own script averages the atoms' charges, and gives any maximum of the density on a bond between two like atoms of a non-metal or metalloid to those atoms.", "Electrons between the atoms, as in an electride, count as an atom's unless the density has a maximum there.", "The values leave out spin–orbit coupling.", "The remaining notes are on the crystal's structure and ground state.", "r²SCAN puts the magnetic metals Cr, Fe and Co too low in energy beside many of their compounds, so one that has been made can seem unstable, most of all where that element is among its competing phases.", "r²SCAN can give a metal moments that are too large, or that the real one lacks, and can choose the wrong order."], "structure": {"cell": {"a": 4.859, "c": 23.567}, "sites": [["Hf", "3a", 0, 0, 0], ["Ti", "6c", 0, 0, 0.1436], ["Fe", "3b", 0, 0, 0.5], ["Fe", "6c", 0, 0, 0.3331], ["Fe", "18h", 0.1653, 0.8347, 0.2484]], "relaxed_in": "r²SCAN", "starting_structure": "a calculated one from the Alexandria database"}, "values": {"mean_charges_e": {"Hf": 1.6, "Ti": 1.29, "Fe": -0.46}, "charges_of_unlike_sites_e": {"Fe1": -0.6, "Fe2": -0.4, "Fe3": -0.46}, "mean_basin_volumes_Å3": {"Hf": 14.4, "Ti": 11.0, "Fe": 13.8}}, "ground_state": {"method": "r²SCAN", "program": "our DFT code", "energy_above_hull_meV_per_atom": 35, "magnetic_order": "ferrimagnetic"}, "run_times": {"this_property": ["Our DFT code, r²SCAN single point with Bader charges (12 atoms, 500 k-points, spin-polarised): 46 s on 16 vCPUs (Intel Xeon)."]}}